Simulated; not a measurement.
{"formula": "GdZrF7", "space_group": "P2_1", "property": "core-level shift in X-ray photoemission", "of": {"line": "Zr 3d", "reference": "zirconium, in space group 194"}, "method": {"name": "r²SCAN without spin–orbit coupling, with a core electron taken out of one atom in a supercell of 36 atoms, and the valence electrons relaxed (ΔSCF). Our own script subtracts the reference crystal's result", "program": "VASP 6.6.1, with our DFT code and pydefect 0.10.1 for a charged supercell's images", "known_error": "Our only tests on magnets were ten lines of Fe, Co, Ni, NiO, Co₃Sn₂S₂, CuBi₂O₄ and VN (to which r²SCAN gives moments), of which divalent Cu's lay 1.5 eV below the measured one, and the others from 0.7 below to 0.4 above, while in ionic oxides without moments most lines were about 1 eV too high."}, "notes": ["Counted from the valence band's top, as the known error's measurements of such crystals are too, a shift tells as much of that top as of the atom's charge. Counted from the Fermi level, as most spectra are, the line would lie higher by up to that top's real distance from the conduction band. The top is r²SCAN's, whose error differs between kinds of state, so a small shift between two crystals with unlike tops may be the functional's.", "The f states of Gd are treated as ordinary bands, without spin–orbit coupling or a correction for their correlation. If they lie at the valence band's top, the energy, which is counted from there, is less sure than usual.", "A positive shift is a higher binding energy than the reference's. The initial-state part is from the level's depth in the ground state, and the screening part is positive where the hole is screened less well than in the reference. Satellites, vibrations and surfaces are left out.", "The level's depth is from the crystal's own cell, and the screening part from two runs of the supercell with the same settings, with the hole and without. There the hole's atom is a species of its own, and the others may have softer PAW files.", "The reference was calculated at its measured structure.", "The remaining notes are on the crystal's structure and ground state.", "The gap of a halide in r²SCAN is typically 25 to 35% too narrow, by our tests.", "r²SCAN can choose the wrong magnetic order, or give one to a crystal that really has none."], "caution": "The crystal's structure or ground state is in some doubt; see the notes after the results.", "structure": {"cell": {"a": 6.127, "b": 5.801, "c": 8.302, "beta": 102.86}, "sites": [["Gd", "2a", 0.1539, 0, 0.1871], ["Zr", "2a", 0.314, 0.9913, 0.7251], ["F", "2a", 0.068, 0.2259, 0.7101], ["F", "2a", 0.0479, 0.3044, 0.0223], ["F", "2a", 0.1008, 0.722, 0.709], ["F", "2a", 0.2647, 0.9982, 0.4779], ["F", "2a", 0.3594, 0.9871, 0.9725], ["F", "2a", 0.4456, 0.2516, 0.2666], ["F", "2a", 0.4375, 0.7272, 0.2545]], "relaxed_in": "r²SCAN", "starting_structure": "a calculated one from the Materials Project"}, "values": {"binding_energy_from_the_valence_band_top_eV": 179.99, "binding_energy_shift_eV": 1.19, "initial_state_part_eV": -2.28, "screening_part_eV": 3.47, "counted_from": "the valence band's top", "reference_counted_from": "the Fermi level"}, "ground_state": {"method": "r²SCAN", "program": "our DFT code", "energy_above_hull_meV_per_atom": 23, "magnetic_order": "antiferromagnetic", "kind_of_order_is_decided_in_this_method": false}, "notes_on_the_results": {"notes": ["The spins were started in the crystal's antiferromagnetic order. The reference, zirconium, is calculated with no moments allowed, so any shift includes what the moments themselves do.", "The hole leaves the supercell charged. The screening part includes a correction of +1.03 eV for its periodic images, with the electrons' permittivity of 2.4 that our DFT code gives in PBEsol.", "The remaining notes are on the crystal's structure and ground state.", "Another structure of this formula, one built by analogy in space group P2_1/c, lies 5 meV per atom below the crystal.", "The magnetic order is undecided, since the lowest states are too close to rank with confidence.", "The gap depends on the order: in r²SCAN and on the same k-points, another state, with a net moment of 7.0 μB per formula unit, has a gap that is 0.10 eV narrower."]}, "run_times": {"this_property": ["Our DFT code, PBEsol DFPT permittivity and Born charges with their ground state (18 atoms, 36 k-points, further k-points of its own for the field's response, spin-polarised): 67 s on 16 vCPUs (Intel Xeon).", "pydefect, image-charge correction: 2 s on 4 vCPUs (AMD EPYC).", "Its runs, timed or not, include those on its reference."]}}